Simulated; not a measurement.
{"formula": "Hf5Mn4In", "space_group": "P4/mmm", "property": "magnetocrystalline anisotropy and orbital moments", "method": {"name": "r²SCAN with spin–orbit coupling, in the projected form, by second variation, summed by tetrahedra", "program": "dft", "known_error": "On 20 ferromagnetic metals in our tests, given their measured structures and orders, it had the measured easy direction for 16 and the anisotropy constant within a factor of two for 10, but another order can reverse its sign. r²SCAN has no unique form for spins that can tilt. On 60 random magnets with small cells, in the DFT code but with smearing, older PAW data and coarser k-meshes, the spin–orbit part in its multicollinear form, which we trust less, differed from the projected form's by a median of 21%, and had the other sign for 6. In the projected form, second variation came within 10% of self-consistent runs for 56 of the 58 of those that had both."}, "notes": ["With so heavy an element, second variation can be a third off a self-consistent result.", "The anisotropy is for 0 K, and includes the dipolar energy. We haven't tested the orbital moments against measurements.", "The remaining notes are on the crystal's structure and ground state.", "r²SCAN can give a metal moments that are too large, or that the real one lacks, and can choose the wrong order.", "r²SCAN's large moments on Mn made several metals' volumes over 5% too large in our tests."], "caution": "The crystal's structure or ground state is in some doubt; see the notes after the results.", "structure": {"cell": {"a": 3.197, "c": 17.42}, "sites": [["Hf", "1a", 0, 0, 0], ["Hf", "2g", 0, 0, 0.2053], ["Hf", "2g", 0, 0, 0.379], ["Mn", "2h", 0.5, 0.5, 0.1045], ["Mn", "2h", 0.5, 0.5, 0.2965], ["In", "1d", 0.5, 0.5, 0.5]], "relaxed_in": "r²SCAN", "starting_structure": "a calculated one from the Alexandria database"}, "values": {"anisotropy_constant_MJ_per_m3": 12.5, "anisotropy_energy_meV_per_magnetic_atom": 7.0, "easy_axis": "c", "direction_is_clear_of_the_k_point_error": true, "orbital_moments_μB": {"spins along c": {"Hf1": -0.117, "Hf2": -0.052, "Hf3": -0.013, "Mn1": -0.085, "Mn2": -0.003}, "spins along a": {"Hf1": -0.055, "Hf2": -0.036, "Hf3": -0.014, "Mn1": -0.038, "Mn2": 0.006}}}, "ground_state": {"method": "r²SCAN", "program": "dft", "energy_above_hull_meV_per_atom": 125, "magnetic_order": "antiferromagnetic", "kind_of_order_is_decided_in_this_method": false}, "notes_on_the_results": {"notes": ["In the calculated order, spins are parallel out to 13.67 Å, and opposed in all of the Mn1–Mn1 pairs at 13.78 Å and in none at 14.04 Å. That leaves out the Mn atoms with smaller moments. An element's sites are numbered as they come in the structure. The real crystal's pattern can be another.", "Spin–orbit coupling is added to the collinear state by second variation. In r²SCAN the spin moments within atomic spheres are Hf1 ±0.46, Hf2 ±0.28, Hf3 ±0.05, Mn1 ±3.44, Mn2 ±0.21 μB. The magnetic atoms are taken to be those of Mn1.", "The easy axis is c. Spins at right angles to it, along a, cost 6.96 meV per magnetic atom more, so K = 12.53 MJ/m³, to within about 0.32 from the k-points and how they are summed.", "In meV per magnetic atom, the energy along a less that along c is made of +6.69 from spin–orbit coupling in second variation with smearing, +0.36 from removing the smearing and −0.09 from the dipolar fields between the atoms (without a sample's shape). Half the change in each element's spin–orbit energy is Hf +5.87, Mn −0.32, In −0.01. That splits what two elements cause together equally between them, and would add up to the first part if second order were exact.", "Orbital moments are means over a site's atoms, projected on orthogonalised (Löwdin) atomic orbitals, in second variation, and positive where parallel to the atom's spin.", "The dipolar part is summed over the spin density of the run without spin–orbit coupling. It leaves out each atom's field on itself, taking an atom to be all the points that lie nearest to it.", "In its projected form, r²SCAN sees the spin density only along the direction that is being tested, so a tilt of the spins away from that direction has no exchange field.", "The finest k-mesh has 1,296 points. The directions' energies are summed on it by tetrahedra, which have no smearing but converge more slowly with the k-mesh. The density, the spin and orbital moments and the elements' shares have a Gaussian smearing of 0.1 eV. The PAW data and the cutoff, of 528 eV, are the defaults of the DFT code.", "The remaining notes are on the crystal's structure and ground state.", "The magnetic order is undecided, since the lowest states are too close to rank with confidence."]}, "run_times": {"this_property": ["r²SCAN single point (20 atoms, 162 k-points, spin-polarised): 52 s on 16 vCPUs (Intel Xeon).", "NumPy and SciPy, dipolar sum over the spin density: 6 s on 16 vCPUs (Intel Xeon).", "r²SCAN single point with force-theorem magnetic anisotropy, continued from the converged state, 2 runs (20 atoms, 162 k-points, spin-polarised): 3.4 min and 11 min (1,296-point k-mesh for the non-self-consistent bands) on 16 vCPUs (Intel Xeon).", "Together these used 4.0 vCPU-hours."]}}